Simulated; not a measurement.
{"formula": "MoRu2Zn", "space_group": "Fm-3m", "property": "plasma frequency and Fermi velocity", "method": {"name": "r²SCAN", "program": "The DFT code and BoltzTraP2 26.3.1", "known_error": "In our tests on 28 metals, its plasma frequencies missed the measured ones by 13% in the median and were mostly too high, most of all in the magnets Fe and FeSn, at 1.7 and 2.6 times the measured."}, "notes": ["BoltzTraP2 interpolated the bands from 120 irreducible k-points. The sums over the Fermi surface are at 300 K, without spin–orbit coupling. The plasma frequency is Drude's, unscreened. All electrons are taken to have one mean free path λ, which isn't calculated. Correlations that make electrons heavier are left out."], "structure": {"cell": {"a": 6.072}, "sites": [["Mo", "4a", 0, 0, 0], ["Ru", "8c", 0.25, 0.25, 0.25], ["Zn", "4b", 0.5, 0.5, 0.5]], "relaxed_in": "r²SCAN", "starting_structure": "a calculated one from the Alexandria database"}, "values": {"plasma_frequency_eV": 3.09, "rms_fermi_velocity_1e5_m_per_s": 5.1, "resistivity_times_mean_free_path_1e-16_ohm_m2": 26.8}, "ground_state": {"method": "r²SCAN", "program": "dft", "energy_above_hull_meV_per_atom": 0, "magnetic_order": "none"}, "notes_on_the_results": {"notes": ["On their own k-mesh, these sums have 0.20 states per eV and atom at the Fermi level."]}, "run_times": {"this_property": ["r²SCAN single point with band energies, 3 runs (4 atoms, 9×9×9 k-mesh): from 6 s (bands at 56 k-points) to 10 s (bands at 320 k-points) on 4 vCPUs (AMD EPYC), summing to 22 s.", "BoltzTraP2, band interpolation and Boltzmann transport, 2 runs (4 atoms, 4 bands): 5 s (56 irreducible k-points) and 6 s (120 irreducible k-points) on 4 vCPUs (Intel Xeon).", "Together these used 2.2 vCPU-minutes."]}}